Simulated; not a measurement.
{"title": "Dissociative adsorption, on bare hexagonal La₂O₃(0001): Hf(NMe₂)₄ dissociates at its bond to NMe₂", "sort": "dissociative adsorption", "process": "Steps of this sort occur in chemical vapour and atomic layer deposition. These molecules and this surface are one of many combinations that were calculated for comparison, and need not be a working process.", "equation": "Hf(NMe₂)₄ → Hf(NMe₂)₃* + NMe₂*", "notation": "A star marks what is bound to the surface. NMe₂ is dimethylamido.", "surface": "bare hexagonal La₂O₃(0001)", "molecules": ["Hf(NMe₂)₄, tetrakis(dimethylamido)hafnium (TDMAH)"], "series": [{"series": "on several surfaces: Hf(NMe₂)₄ dissociates at its bond to NMe₂", "what_changes": "the surface", "here": "bare hexagonal La₂O₃(0001)"}, {"series": "on bare hexagonal La₂O₃(0001): M(NMe₂)₄ dissociates at its bond to NMe₂", "what_changes": "the central atom M", "here": "Hf"}, {"series": "on bare hexagonal La₂O₃(0001): HfL₄ dissociates at its bond to L", "what_changes": "the ligand L", "here": "NMe₂"}], "method": {"slab": "The slab was cut from the bulk crystal, with 2 layers of five planes, of which the lowest is held. Its back is bare and relaxed. The cell has r²SCAN+rVV10's own lattice constants. For this record DFT relaxed all but the 45 held atoms of the slab's 90 (La₃₆O₅₄), in a periodic cell of 11.79 by 11.79 Å at 120° (1.20 nm²) that is 30 Å high.", "dft": "Plane-wave PAW DFT in our DFT code, with a cutoff of 540 eV (around which the plane waves fade out), the Γ point alone, Gaussian smearing of 0.01 eV and a dipole correction. Each gas is one molecule in a box, at the same cutoff. Structures were converged on r²SCAN+rVV10's own forces, to 0.03 eV/Å unless a doubt says otherwise, by our optimiser, in which a learned potential only chooses the next point. Each energy is then a single point with a search for lower electronic states, magnetic ones included. The values in HSE06-D3(BJ), rev-vdW-DF2, RPBE and ωB97M-V are such single points on r²SCAN+rVV10's structures, and not those methods' own minima or saddles. RPBE has no dispersion term, so can put a state that dispersion binds, as it does a large adsorbed molecule, far too high.", "search": "Paths were searched with the potential PET-MAD (PET-MAD-S 1.6, learned from r²SCAN without spin), with D3(BJ) added. From 4 choices of reacting atoms it relaxed 301 poses with the bonds half made, tried to climb from 38 of them to saddles, and drove the bonds from 20 other starts, and found 25 paths, repeats included. The choices were of these sorts: with the molecule's Hf brought to an O atom bonded to three La, and its N to a La atom bonded to six O, across the bond between those; with the molecule's Hf brought to an O atom bonded to six La, and its N to a La atom bonded to six O, across the bond between those. A second learned potential made 155 further searches for saddles and relaxed 200 poses of the adsorbed gas. The path that is given began as the second potential's proposal. 6 of the lowest paths were then tried in DFT. The record gives one that runs downhill from the gas if there is one, and otherwise the lowest, preferring those without side reactions. Each saddle has a negative curvature in DFT, and was followed down on both sides. A lower path, or another reaction altogether, may exist. Any barrier between the gas and the path's start wasn't searched for in DFT.", "zero_point_terms": "They are harmonic, from the vibrations of 16 atoms at and around the reacting bonds, with all the others held. Each is for r²SCAN+rVV10's own states, and needn't suit a method whose value is between others. None is given for a value whose free molecule isn't wholly among those atoms. ", "warnings": "The optimiser's points go through the program's interface for dynamics, which can warn of a trajectory's energy whenever the search jumps to an unrelated structure. A real change of electronic state at a given structure shows against its single point, and is then listed as a doubt."}, "known_errors": ["This sort of step missed our check against measurements. Against 2 measured activation energies of water's and methanol's sticking on Si(001), with zero-point terms added, r²SCAN+rVV10 was off by 0.45 eV on average (123% of their mean size), and too low in each. On the same structures the error was 0.27 eV (74%) in HSE06-D3(BJ), 0.33 eV (92%) in rev-vdW-DF2, 0.15 eV (40%) in RPBE. An apparent activation energy of sticking is only a rough measure of the saddle's energy from the gas. No precursor was checked.", "In 97 random steps of this kind, searched with one potential, a second search with twice the tries found a path more than 0.1 eV lower, or one with no barrier, in 16, where barriers averaged 0.9 eV. Three slower ones hadn't ended, and neither search can find a mechanism that wasn't among its routes.", "On our structures, mostly of non-metals, VASP's single points repeated 133 of r²SCAN+rVV10's barriers to 0.008 eV on average (1% of their mean size), and 159 reaction energies to 0.012 eV (1%). A finer k-mesh moved such values by under 0.01 eV on average (under 1%), and by 0.17 eV at most.", "Energies are electronic ones, extrapolated to no smearing, with no zero-point, thermal or entropy terms and no spin–orbit coupling. They hold for this slab and coverage, and the slab's size wasn't varied for this case."], "doubts": ["Some of these results are doubtful; see the notes after them."], "reacting_bonds": {"site_and_mechanism": "with the molecule's Hf brought to an O atom bonded to three La, and its N to a La atom bonded to six O, across the bond between those", "bonds_to_form": ["Hf91–O90", "N102–La78"], "bonds_to_break": ["Hf91–N102"], "bonds_free_to_break_or_stay": ["O90–La78"]}, "outcome": "One saddle was found on the path.", "values": [{"quantity": "barrier", "definition": "The energy of the saddle less that of the adsorbed complex. The path itself starts 0.26 eV above the latter, and no barrier between those two was calculated.", "eV": {"r²SCAN+rVV10": 1.03, "HSE06-D3(BJ)": 1.01, "rev-vdW-DF2": 0.92, "RPBE": 0.56, "ωB97M-V": 1.14}, "agreement": "The slab's 4 methods with dispersion span 0.22 eV, or 21% of r²SCAN+rVV10's value.", "zero_point_term_to_add_eV": {"r²SCAN+rVV10": 0.0}}, {"quantity": "saddle's energy from the gas", "definition": "The energy of the saddle less that of the reactants apart. It's negative where the saddle lies below the gas's level.", "eV": {"r²SCAN+rVV10": -1.63, "HSE06-D3(BJ)": -2.07, "rev-vdW-DF2": -1.22, "RPBE": 1.06, "ωB97M-V": -1.66}, "agreement": "The slab's 4 methods with dispersion agree on the sign, and span 0.85 eV, or 52% of r²SCAN+rVV10's value. RPBE, without dispersion, has the opposite sign to r²SCAN+rVV10."}, {"quantity": "reverse barrier", "definition": "The energy of the saddle less that of the path's end.", "eV": {"r²SCAN+rVV10": 0.02, "HSE06-D3(BJ)": 0.05, "rev-vdW-DF2": 0.04, "RPBE": 0.11, "ωB97M-V": 0.02}, "agreement": "The slab's 4 methods with dispersion span 0.03 eV.", "zero_point_term_to_add_eV": {"r²SCAN+rVV10": 0.0}}, {"quantity": "largest rise", "definition": "Each method's own largest rise from one state to a later one, between the reactants and the products, among the states that it calculated. In r²SCAN+rVV10 it's from the adsorbed complex to the saddle.", "eV": {"r²SCAN+rVV10": 1.03, "HSE06-D3(BJ)": 1.01, "rev-vdW-DF2": 0.92, "RPBE": 1.06, "ωB97M-V": 1.14}, "agreement": "The slab's 4 methods with dispersion span 0.22 eV, or 21% of r²SCAN+rVV10's value.", "zero_point_term_to_add_eV": {"r²SCAN+rVV10": 0.0}}, {"quantity": "adsorption energy", "definition": "The energy of the adsorbed complex less that of the reactants apart. It's negative where the gas binds, before it reacts. Only places near the reacting sites were searched.", "eV": {"r²SCAN+rVV10": -2.66, "HSE06-D3(BJ)": -3.09, "rev-vdW-DF2": -2.14, "RPBE": 0.5, "ωB97M-V": -2.8}, "agreement": "The slab's 4 methods with dispersion agree on the sign, and span 0.95 eV, or 36% of r²SCAN+rVV10's value. RPBE, without dispersion, has the opposite sign to r²SCAN+rVV10."}, {"quantity": "reaction energy", "definition": "The energy of the path's end less that of the reactants apart. It's negative where the step releases energy. The product is the minimum in which this path ends, and may not be the lowest.", "eV": {"r²SCAN+rVV10": -1.65, "HSE06-D3(BJ)": -2.13, "rev-vdW-DF2": -1.26, "RPBE": 0.95, "ωB97M-V": -1.68}, "agreement": "The slab's 4 methods with dispersion agree on the sign, and span 0.87 eV, or 53% of r²SCAN+rVV10's value. RPBE, without dispersion, has the opposite sign to r²SCAN+rVV10."}, {"quantity": "reaction energy to the lowest product found", "definition": "The same equation's energy, to the lowest product of a separate search over sites and conformers, which a learned potential proposed and DFT relaxed. No path to that product was calculated. This case's series take this value. Its route or site, before it relaxed: with the molecule's Hf brought to an O atom bonded to six La, and its N to a La atom bonded to six O, across the bond between those. In it O72 is bonded to Hf91, La77, La74 and La78; Hf91 is bonded to O86, N111, N102, N120 and O72; N93 is bonded to C92, C94, La79 and La78. The surface has also rebuilt (La59–O90, La60–O87, La63–O90, La75–O86 and La77–O90 formed, and O67–La75, La74–O86, La77–O86 and La79–O90 parted), which the value includes. It's the lower of the two in r²SCAN+rVV10, but in RPBE the product of the plain reaction energy lies lower.", "eV": {"r²SCAN+rVV10": -1.86, "HSE06-D3(BJ)": -2.39, "rev-vdW-DF2": -1.35, "RPBE": 1.07, "ωB97M-V": -1.9}, "agreement": "The slab's 4 methods with dispersion agree on the sign, and span 1.04 eV, or 56% of r²SCAN+rVV10's value. RPBE, without dispersion, has the opposite sign to r²SCAN+rVV10."}], "notes": ["No rate is given, since the barrier or the vibrations that were calculated don't support one."], "states": {"about": "All of these are r²SCAN+rVV10's, unless a key names another method. An atom's number is its place in the cell, and a bonded neighbour is any atom within about 1.3 times the sum of the covalent radii, which at a saddle can be a mere contact. Energies count from the surface before the step, with any arriving gas far away. An imaginary wavenumber is from DFT's curvature along a direction that the optimiser's model gave, so its size is a lower limit. A slab's gap and edges are those of the whole thin slab at its k-points, surface states and underside included, so they aren't the material's own. Where a molecule has no bound empty level, its LUMO is a state of its box. The dipole is the whole cell's, and is positive where its positive end is on top.", "in_order": [{"state": "the surface before the step", "is": "a minimum", "lengths_Å": {"O90–La78": 2.35}, "bonded_neighbours_Å": {"La78": "O87 2.35, O90 2.35, O86 2.35, O69 2.72, O70 2.72, O72 2.72", "O90": "La79 2.35, La78 2.35, La81 2.35"}, "bader_charges_e": {"La78": 2.09, "O90": -1.38}, "gap_eV": {"r²SCAN+rVV10": 4.46, "HSE06-D3(BJ)": 5.39}, "band_edges_from_the_vacuum_eV": {"r²SCAN+rVV10": {"highest_filled": -5.81, "lowest_empty": -1.34}, "HSE06-D3(BJ)": {"highest_filled": -6.44, "lowest_empty": -1.05}}, "dipole_e_Å": 0.01}, {"state": "the arriving gas", "is": "a molecule of HfC₈H₂₄N₄", "lengths_Å": {"Hf91–N102": 2.04}, "bonded_neighbours_Å": {"Hf91": "N93 2.03, N111 2.03, N120 2.04, N102 2.04", "N102": "C101 1.44, C103 1.45, Hf91 2.04"}, "bader_charges_e": {"Hf91": 2.4, "N102": -1.27}, "homo_lumo_gap_eV": {"r²SCAN+rVV10": 4.44, "HSE06-D3(BJ)": 4.79}}, {"state": "the adsorbed complex", "is": "a minimum off the path, the lowest that was found with the gas whole, which may lie at another site", "energy_eV": -2.66, "lengths_Å": {"Hf91–N102": 2.14, "Hf91–O90": 2.11, "N102–La78": 2.75}, "bonded_neighbours_Å": {"La78": "O87 2.32, O86 2.35, O90 2.45, O72 2.71, O70 2.74, O69 2.76, N102 2.75", "O90": "Hf91 2.11, La81 2.44, La79 2.44, La78 2.45", "Hf91": "N93 2.10, N120 2.11, N111 2.13, N102 2.14, O90 2.11, C110 2.78, C101 2.83, C121 2.86", "N102": "C103 1.46, C101 1.46, Hf91 2.14, La78 2.75"}, "bader_charges_e": {"La78": 2.08, "O90": -1.39, "Hf91": 2.48, "N102": -1.24, "sum over the atoms from the gas": -0.06}, "gap_eV": {"r²SCAN+rVV10": 3.23, "HSE06-D3(BJ)": 4.09}, "dipole_e_Å": 0.04, "other_bonds_since_the_reactants": "La79–N111 and La81–N120 formed"}, {"state": "the path's start", "is": "a minimum", "energy_eV": -2.4, "lengths_Å": {"Hf91–O90": 2.02, "N102–La78": 2.63, "Hf91–N102": 2.26, "O90–La78": 2.54}, "other_bonds_since_the_reactants": "La81–N93 formed"}, {"state": "the saddle", "is": "a saddle", "energy_eV": -1.63, "lengths_Å": {"Hf91–O90": 1.96, "N102–La78": 2.46, "Hf91–N102": 3.59, "O90–La78": 2.52}, "angles_deg": {"N102–Hf91–O90": 72, "La78–O90–Hf91": 116, "Hf91–N102–La78": 75, "O90–La78–N102": 90}, "imaginary_wavenumber_per_cm": 50, "bonded_neighbours_Å": {"La78": "O86 2.32, O87 2.36, O90 2.52, O69 2.75, O72 2.75, O70 2.90, N102 2.46", "O90": "Hf91 1.96, La78 2.52, La79 2.65, La81 2.67", "Hf91": "O90 1.96, N111 2.03, N120 2.04, N93 2.08, C112 2.81", "N102": "C101 1.44, C103 1.45, La78 2.46"}, "bader_charges_e": {"La78": 2.07, "O90": -1.38, "Hf91": 2.42, "N102": -1.2, "sum over the atoms from the gas": -0.09}, "gap_eV": {"r²SCAN+rVV10": 3.27, "HSE06-D3(BJ)": 4.03}, "dipole_e_Å": 0.28, "other_bonds_since_the_reactants": "La60–O87 and La81–N93 formed"}, {"state": "the path's end", "is": "a minimum", "energy_eV": -1.65, "lengths_Å": {"Hf91–O90": 1.95, "N102–La78": 2.53, "Hf91–N102": 4.15, "O90–La78": 2.54}, "bonded_neighbours_Å": {"La78": "O86 2.31, O87 2.36, O90 2.54, O69 2.72, O72 2.73, O70 2.96, N102 2.53", "O90": "Hf91 1.95, La78 2.54, La79 2.67, La81 2.69", "Hf91": "O90 1.95, N111 2.02, N120 2.04, N93 2.07, C112 2.79", "N102": "C101 1.45, C103 1.45, La78 2.53, La75 2.79"}, "bader_charges_e": {"La78": 2.08, "O90": -1.38, "Hf91": 2.41, "N102": -1.19, "sum over the atoms from the gas": -0.11}, "gap_eV": {"r²SCAN+rVV10": 3.31, "HSE06-D3(BJ)": 4.09}, "dipole_e_Å": 0.32, "other_bonds_since_the_reactants": "La60–O87, La75–N102 and La81–N93 formed"}]}, "structures": {"about": "Positions in Å of the reacting groups and the atoms that hold them, with the vacuum along +z. The slab is periodic in its plane, so two bonded atoms may be printed a cell apart. The minima and saddles are r²SCAN+rVV10's.", "the path's start": "O69 -0.07 6.67 14.16; O70 2.13 10.21 14.22; O72 3.94 6.94 14.26; La75 -1.95 7.80 15.55; La78 1.92 7.93 15.73; La79 3.92 11.38 15.66; La81 5.94 7.91 15.67; O86 1.95 5.64 16.20; O87 -0.08 9.07 15.93; O90 3.96 9.07 16.72; Hf91 4.03 8.51 18.66; C92 7.13 7.36 18.71; N93 6.23 8.41 18.28; C94 6.87 9.70 18.52; H95 8.05 7.32 18.09; H96 7.48 7.49 19.75; H97 6.65 6.38 18.63; H98 6.95 9.93 19.59; H99 6.30 10.52 18.06; H100 7.89 9.72 18.10; C101 1.24 9.68 18.56; N102 1.80 8.35 18.33; C103 0.94 7.38 18.97; H104 1.26 9.96 19.63; H105 1.80 10.45 18.03; H106 0.19 9.73 18.23; H107 1.30 6.36 18.82; H108 -0.09 7.43 18.58; H109 0.85 7.54 20.06; C110 3.69 5.31 19.06; N111 4.07 6.63 19.49; C112 4.80 6.59 20.74; H113 3.14 4.77 19.85; H114 4.56 4.69 18.81; H115 3.02 5.37 18.20; H116 5.21 7.57 20.99; H117 4.16 6.27 21.58; H118 5.65 5.89 20.70; C119 4.10 11.44 19.64; N120 3.98 10.05 20.00; C121 3.57 9.89 21.38; H122 4.82 11.97 20.28; H123 4.47 11.57 18.61; H124 3.14 11.98 19.71; H125 3.37 8.85 21.61; H126 4.33 10.26 22.08; H127 2.64 10.45 21.58", "the saddle": "O69 -0.09 6.55 14.18; O70 2.35 10.33 14.19; O72 4.06 6.89 14.27; La75 -1.88 7.81 15.75; La78 1.86 7.85 15.61; La79 3.90 11.37 15.69; La81 6.03 7.92 15.76; O86 1.99 5.59 16.10; O87 -0.05 9.20 15.25; O90 3.79 8.96 16.78; Hf91 3.97 8.55 18.69; C92 6.90 7.48 19.16; N93 6.06 8.56 18.68; C94 6.71 9.84 18.90; H95 7.87 7.47 18.63; H96 7.13 7.58 20.23; H97 6.42 6.51 19.00; H98 6.80 10.07 19.97; H99 6.15 10.66 18.43; H100 7.72 9.84 18.47; C101 0.18 9.12 18.22; N102 0.60 7.83 17.72; C103 0.21 6.81 18.67; H104 0.33 9.22 19.31; H105 0.77 9.94 17.77; H106 -0.90 9.37 18.06; H107 0.53 5.83 18.31; H108 -0.89 6.75 18.82; H109 0.66 6.95 19.66; C110 3.25 5.39 19.15; N111 3.62 6.73 19.52; C112 4.12 6.79 20.88; H113 2.55 4.95 19.87; H114 4.13 4.73 19.10; H115 2.74 5.40 18.18; H116 4.50 7.80 21.13; H117 3.34 6.56 21.62; H118 4.96 6.10 21.04; C119 3.47 11.50 19.39; N120 3.31 10.12 19.81; C121 2.55 10.04 21.04; H122 3.90 12.11 20.19; H123 4.17 11.58 18.55; H124 2.52 11.96 19.08; H125 2.36 9.00 21.32; H126 3.07 10.53 21.87; H127 1.57 10.53 20.93", "the path's end": "O69 -0.04 6.55 14.19; O70 2.36 10.34 14.18; O72 4.01 6.89 14.29; La75 -1.84 7.82 15.79; La78 1.86 7.83 15.66; La79 3.89 11.39 15.68; La81 6.03 7.91 15.74; O86 1.99 5.59 16.19; O87 -0.02 9.20 15.23; O90 3.81 8.98 16.82; Hf91 4.11 8.82 18.74; C92 6.95 7.57 19.18; N93 6.18 8.74 18.76; C94 6.95 9.95 18.96; H95 7.87 7.48 18.59; H96 7.25 7.64 20.24; H97 6.37 6.66 19.04; H98 7.15 10.14 20.03; H99 6.43 10.83 18.57; H100 7.92 9.88 18.45; C101 -0.04 9.08 18.15; N102 0.26 7.77 17.62; C103 -0.04 6.76 18.62; H104 0.09 9.13 19.25; H105 0.64 9.86 17.75; H106 -1.08 9.45 17.97; H107 0.32 5.78 18.29; H108 -1.11 6.65 18.84; H109 0.47 6.96 19.58; C110 3.16 5.75 19.30; N111 3.56 7.10 19.64; C112 4.01 7.20 21.02; H113 2.41 5.37 20.00; H114 4.02 5.06 19.32; H115 2.71 5.73 18.30; H116 4.41 8.20 21.24; H117 3.19 7.02 21.73; H118 4.82 6.48 21.24; C119 3.73 11.84 19.22; N120 3.42 10.50 19.68; C121 2.49 10.53 20.79; H122 4.14 12.46 20.04; H123 4.51 11.83 18.45; H124 2.85 12.35 18.81; H125 2.24 9.52 21.12; H126 2.91 11.07 21.66; H127 1.55 11.03 20.51"}, "notes_on_the_results": {"doubts": ["At the saddle none of the step's own bonds is clearly forming or breaking: each is either well beyond a bond's length or little changed by the unstable mode, in which N102 moves most. So it's either a very loose saddle or that of another motion on the way, such as a group's turning. Values that rest on it are this path's, and a better path may lie lower."]}, "run_times": ["search for the step's paths with the learned potential PET-MAD and D3(BJ) (127 atoms): 4,876 s on 16 vCPUs (AMD EPYC).", "first guesses at the step's saddles with the learned potential PET-MAD and D3(BJ) (127 atoms): 871 s on 16 vCPUs (AMD EPYC).", "searches for saddles and their ends with a learned potential, and not DFT, 3 runs (127 atoms): 33 to 475 s each on one shared H100.", "turning groups about their bonds, with no energies: 3 s on 4 vCPUs (AMD EPYC).", "relaxations with a learned potential, and not DFT, 2 runs (127 atoms): 52 to 66 s each on one shared H100.", "checks of the proposed structures with the learned potential PET-MAD and D3(BJ), 2 runs (127 atoms): 47 to 563 s each on 8 vCPUs (AMD EPYC).", "r²SCAN+rVV10 relaxation in our DFT code, with the learned potential PET-MAD choosing the steps, 9 runs (90 to 127 atoms): 52 to 595 s each on 16 vCPUs (AMD EPYC, Intel Xeon).", "r²SCAN+rVV10 single point in our DFT code, with a search for lower electronic states, 12 runs (90 to 127 atoms): 69 to 368 s each on 16 vCPUs (AMD EPYC, Intel Xeon).", "r²SCAN+rVV10 relaxation of a molecule in our DFT code, with the learned potential PET-MAD choosing the steps (37 atoms): 97 s on 16 vCPUs (AMD EPYC).", "r²SCAN+rVV10 single point of a molecule in our DFT code, with a search for lower electronic states (37 atoms): 53 s on 16 vCPUs (AMD EPYC).", "r²SCAN+rVV10 search for saddles and their ends in our DFT code, with the learned potential PET-MAD choosing the steps (127 atoms): 1,012 s on 16 vCPUs (AMD EPYC).", "search for the lowest product with the learned potential PET-MAD and D3(BJ) (127 atoms): 825 s on 16 vCPUs (Intel Xeon).", "rev-vdW-DF2 single point in our DFT code, with a search for lower electronic states, 2 runs (90 to 127 atoms): 75 to 99 s each on 16 vCPUs (AMD EPYC).", "RPBE single point in our DFT code, with a search for lower electronic states, 2 runs (90 to 127 atoms): 50 to 82 s each on 16 vCPUs (AMD EPYC, Intel Xeon).", "HSE06-D3(BJ) single point in our DFT code, with a search for lower electronic states (127 atoms): 233 s on 16 vCPUs (AMD EPYC).", "ωB97M-V single point in our DFT code, with a search for lower electronic states (127 atoms): 2,542 s on 16 vCPUs (Intel Xeon).", "rev-vdW-DF2 single point of a molecule in our DFT code, with a search for lower electronic states (37 atoms): 39 s on 16 vCPUs (AMD EPYC).", "RPBE single point of a molecule in our DFT code, with a search for lower electronic states (37 atoms): 22 s on 16 vCPUs (AMD EPYC).", "HSE06-D3(BJ) single point of a molecule in our DFT code, with a search for lower electronic states (37 atoms): 14 s on one H200.", "ωB97M-V single point of a molecule in our DFT code, with a search for lower electronic states (37 atoms): 29 s on one H200.", "HSE06-D3(BJ) single point in our DFT code, with a search for lower electronic states (90 atoms): 12 s on one H200.", "ωB97M-V single point in our DFT code, with a search for lower electronic states (90 atoms): 27 s on one H200.", "rev-vdW-DF2 single points on 3 structures in our DFT code, with a search for lower electronic states (127 atoms): 445 s on 16 vCPUs (AMD EPYC).", "RPBE single points on 3 structures in our DFT code, with a search for lower electronic states (127 atoms): 150 s on 16 vCPUs (AMD EPYC).", "HSE06-D3(BJ) single points on 3 structures in our DFT code, with a search for lower electronic states (127 atoms): 793 s on 16 vCPUs (AMD EPYC).", "ωB97M-V single points on 3 structures in our DFT code, with a search for lower electronic states (127 atoms): 2,405 s on 16 vCPUs (AMD EPYC).", "r²SCAN+rVV10 force constants by finite differences in our DFT code, 5 runs (37 to 127 atoms): 365 to 3,798 s each on 16 vCPUs (AMD EPYC, Intel Xeon)."]}